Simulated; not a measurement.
{"formula": "ZnS", "space_group": "R3m", "property": "Bader charges", "method": {"name": "r²SCAN, with Bader's analysis of the density", "program": "our DFT code", "known_error": "In our tests on over 100 crystals, our DFT code's and VASP's mean charges of an element differed by 0.01 e in the median, and by about 0.3 e at most, in perchlorates, where our DFT code's match a calculation with all the electrons."}, "notes": ["A Bader charge is not an oxidation state: in a salt it's usually smaller, and in an alloy it also counts how the atoms share the space.", "Our own script averages the atoms' charges, and gives any maximum of the density on a bond between two like atoms of a non-metal or metalloid to those atoms.", "The remaining notes are on the crystal's structure and ground state.", "The gap in r²SCAN is typically 20 to 30% too narrow, by our tests."], "structure": {"cell": {"a": 3.81, "c": 168.079}, "sites": [["Zn", "3a", 0, 0, 0], ["Zn", "3a", 0, 0, 0.0371], ["Zn", "3a", 0, 0, 0.0926], ["Zn", "3a", 0, 0, 0.1482], ["Zn", "3a", 0, 0, 0.1852], ["Zn", "3a", 0, 0, 0.2408], ["Zn", "3a", 0, 0, 0.2963], ["Zn", "3a", 0, 0, 0.3519], ["Zn", "3a", 0, 0, 0.4074], ["Zn", "3a", 0, 0, 0.463], ["Zn", "3a", 0, 0, 0.5371], ["Zn", "3a", 0, 0, 0.5926], ["Zn", "3a", 0, 0, 0.6482], ["Zn", "3a", 0, 0, 0.7223], ["Zn", "3a", 0, 0, 0.7778], ["Zn", "3a", 0, 0, 0.8334], ["Zn", "3a", 0, 0, 0.8889], ["Zn", "3a", 0, 0, 0.9445], ["S", "3a", 0, 0, 0.0139], ["S", "3a", 0, 0, 0.051], ["S", "3a", 0, 0, 0.1065], ["S", "3a", 0, 0, 0.162], ["S", "3a", 0, 0, 0.1991], ["S", "3a", 0, 0, 0.2547], ["S", "3a", 0, 0, 0.3102], ["S", "3a", 0, 0, 0.3658], ["S", "3a", 0, 0, 0.4213], ["S", "3a", 0, 0, 0.4769], ["S", "3a", 0, 0, 0.551], ["S", "3a", 0, 0, 0.6065], ["S", "3a", 0, 0, 0.662], ["S", "3a", 0, 0, 0.7361], ["S", "3a", 0, 0, 0.7917], ["S", "3a", 0, 0, 0.8473], ["S", "3a", 0, 0, 0.9028], ["S", "3a", 0, 0, 0.9584]], "relaxed_in": "r²SCAN", "starting_structure": "a calculated one from the Materials Project"}, "values": {"mean_charges_e": {"Zn": 0.96, "S": -0.96}, "mean_basin_volumes_Å3": {"Zn": 13.1, "S": 26.0}}, "ground_state": {"method": "r²SCAN", "program": "our DFT code", "energy_above_hull_meV_per_atom": 0, "magnetic_order": "none"}, "run_times": {"this_property": ["Our DFT code, r²SCAN single point with Bader charges (36 atoms, 100 k-points): 54 s on 16 vCPUs (Intel Xeon)."]}}